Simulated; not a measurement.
{"formula": "PbCo(SeO3)2", "space_group": "Pna2_1", "property": "Bader charges", "method": {"name": "r²SCAN+U (U = 2.3 eV on Co), with Bader's analysis of the density", "program": "our DFT code", "known_error": "In our tests on over 100 crystals, our DFT code's and VASP's mean charges of an element differed by 0.01 e in the median, and by about 0.3 e at most, in perchlorates, where our DFT code's match a calculation with all the electrons."}, "notes": ["A Bader charge is not an oxidation state: in a salt it's usually smaller, and in an alloy it also counts how the atoms share the space.", "Our own script averages the atoms' charges, and gives any maximum of the density on a bond between two like atoms of a non-metal or metalloid to those atoms.", "The values leave out spin–orbit coupling.", "The remaining notes are on the crystal's structure and ground state.", "In our tests on oxides, the gap in r²SCAN with a U missed measured ones by 0.5 eV on average, and was about as often too wide as too narrow.", "With spin–orbit coupling a gap in r²SCAN+U is usually too narrow, so it needn't be nearer the real one than the gap without.", "r²SCAN+U can choose the wrong magnetic order, or give one to a crystal that really has none.", "With a U, an order of the d orbitals can distort a crystal far more than it really does."], "caution": "The crystal's structure or ground state is in some doubt; see the notes after the results.", "values": {"mean_charges_e": {"Pb": 1.49, "Co": 1.47, "Se": 2.03, "O": -1.17}, "mean_basin_volumes_Å3": {"Pb": 21.4, "Co": 9.3, "Se": 14.8, "O": 13.3}}, "structure": {"cell": {"a": 12.831, "b": 7.97, "c": 5.488}, "sites": [["Pb", "4a", 0.122, 0.0035, 0], ["Co", "4a", 0.0964, 0.6965, 0.4948], ["Se", "4a", 0.0728, 0.2957, 0.4953], ["Se", "4a", 0.2092, 0.4918, 0.9939], ["O", "4a", 0.0106, 0.193, 0.7334], ["O", "4a", 0.0118, 0.1949, 0.2535], ["O", "4a", 0.0128, 0.481, 0.4954], ["O", "4a", 0.1604, 0.9383, 0.4903], ["O", "4a", 0.2114, 0.6247, 0.2367], ["O", "4a", 0.2108, 0.625, 0.7502]], "relaxed_in": "r²SCAN+U (U = 2.3 eV on Co)", "starting_structure": "a measured one from the Crystallography Open Database"}, "ground_state": {"method": "r²SCAN+U", "program": "our DFT code", "energy_above_hull_meV_per_atom": 0, "magnetic_order": "antiferromagnetic"}, "notes_on_the_results": {"notes": ["The remaining notes are on the crystal's structure and ground state.", "The crystal's relaxation began in space group Pnma with 40 atoms in the primitive cell, and didn't keep that symmetry.", "The ground state's band edges weren't searched for again with spin–orbit coupling, so its gap with that may be too wide."]}, "run_times": {"this_property": ["Our DFT code, r²SCAN+U single point with Bader charges (40 atoms, 105 k-points, spin-polarised): 3.3 min on 16 vCPUs (AMD EPYC)."]}}